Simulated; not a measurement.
{"formula": "Cd3In2Se3S3", "space_group": "R3", "property": "relaxed structure and formation energy", "method": {"name": "r²SCAN+rVV10", "program": "dft"}, "notes": ["A learned potential took the relaxation's first steps, and DFT finished it. No distortion of lower symmetry was looked for, except any that an order of spins or orbitals brings, so the crystal may be unstable against one.", "The hull is built from a list of measured and predicted phases of these elements, in the same method. Most of those were relaxed by a learned potential and then loosely by DFT, which in a few left the potential's cell as it was.", "A label such as In1 counts that element's sites, in the structure's order.", "The formation energy is relative to hcp Cd, fcc In, trigonal Se and orthorhombic S₈.", "Our list of phases has no other structure of this formula, so none was compared.", "The gap in r²SCAN+rVV10 is typically 20 to 30% too narrow, by our tests."], "structure": {"cell": {"a": 7.259, "c": 20.06}, "sites": [["Cd", "9b", 0.002, 0.3016, 0], ["In", "3a", 0, 0, 0.1652], ["In", "3a", 0, 0, 0.4975], ["Se", "3a", 0, 0, 0.2938], ["Se", "3a", 0, 0, 0.6274], ["Se", "3a", 0, 0, 0.9331], ["S", "9b", 0.0015, 0.3486, 0.7929]], "relaxed_in": "r²SCAN+rVV10", "before_relaxation": {"source": "a calculated one, made by putting other elements into a structure from the Materials Project or the Crystallography Open Database and relaxing it with the learned potential PET-OMat", "space_group": "R3", "cell": {"a": 7.41, "c": 20.483}, "sites": [["Cd", "9b", 0.0039, 0.3063, 0], ["In", "3a", 0, 0, 0.1637], ["In", "3a", 0, 0, 0.4979], ["Se", "3a", 0, 0, 0.2917], ["Se", "3a", 0, 0, 0.6272], ["Se", "3a", 0, 0, 0.9372], ["S", "9b", 0.0002, 0.3541, 0.7923]]}}, "values": {"formation_energy_eV_per_atom": -0.707, "energy_above_hull_meV_per_atom": 62, "cohesive_energy_eV_per_atom": 3.13, "band_gap_eV": 1.34, "gap_is_direct": true, "least_direct_gap_eV": 1.34, "density_g_per_cm3": 4.9, "volume_Å3_per_atom": 27.74, "magnetic_order": "none", "dimensions_of_bonding": 3, "is_polar": true, "nearest_neighbours_Å": {"In–S": 2.49, "Cd–S": 2.54, "Cd–Se": 2.56, "In–Se": 2.58}, "neighbours": {"Cd": "1 S at 2.54 Å and 3 Se (1 at 2.56, 1 at 2.66 and 1 at 2.68 Å) [CdSSe₃ tetrahedron, angles 104 to 126°]", "In1 and In2": "3 S at 2.49 to 2.50 Å and 1 Se at 2.58 to 2.60 Å [InS₃Se tetrahedron]", "Se1 and Se2": "1 In at 2.58 to 2.60 Å and 3 Cd at 2.66 to 2.68 Å", "Se3": "3 Cd at 2.56 Å", "S": "2 In at 2.49 and 2.50 Å and 1 Cd at 2.54 Å"}, "shortest_distances_of_other_pairs_Å": {"Cd–Cd": 3.78, "Cd–In": 3.97}, "lowest_mixture_of_other_formulas": [{"formula": "CdIn2S4", "space_group": "Fd-3m", "share_of_atoms": 0.477, "formation_energy_eV_per_atom": -0.819, "structure_is_from": "the Materials Project"}, {"formula": "CdSe", "space_group": "P6_3mc", "share_of_atoms": 0.364, "formation_energy_eV_per_atom": -0.726, "structure_is_from": "the Materials Project"}, {"formula": "CdIn2Se4", "space_group": "I-4", "share_of_atoms": 0.159, "formation_energy_eV_per_atom": -0.714, "structure_is_from": "the Materials Project"}], "energy_above_that_mixture_meV_per_atom": 62}, "notes_on_the_results": {"notes": ["Through its 3 Se and 1 S, Cd shares corners with 6 Cd (Cd–Se–Cd 95 to 112°) and 4 In. Through its 1 Se and 3 S, each In shares corners with 6 Cd and 3 In (In–S–In 115°).", "No moments survive from a start with parallel spins.", "The band gap is direct, at Γ."], "on_the_method": {"known_error": "On compounds with a large volume per atom in our tests, it missed measured formation enthalpies by 0.06 eV per atom and volumes by 1.7% on average. Its competing phases and elements may have used any of our builds. Put on one zero, their energies agreed within 0.13 meV per atom in nine of ten, but about one magnetic run in fifty ended in another state."}}, "run_times": {"relaxation_and_ground_state": ["The learned potential PET-MAD, first guess at the structure, which DFT may not use (11 atoms): 12 s on 4 vCPUs (Intel Xeon).", "r²SCAN+rVV10 single point, 2 runs (11 atoms): 25 s (50 k-points, spin-polarised) and 26 s (5×5×5 k-mesh) on 4 vCPUs (Intel Xeon).", "r²SCAN+rVV10 relaxation (11 atoms, 50 k-points, 7 steps): 27 s on 16 vCPUs (Intel Xeon).", "r²SCAN+rVV10 single point with band energies (11 atoms, 50 k-points, bands at 36 k-points): 12 s on 16 vCPUs (Intel Xeon).", "r²SCAN+rVV10 single point with band energies (11 atoms, 50 k-points, bands at 3 k-points): 14 s on 4 vCPUs (Intel Xeon).", "Together these used 16 vCPU-minutes."]}}